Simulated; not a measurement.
{"formula": "Mn2CuGe2", "space_group": "Pmma", "property": "magnetic moments under pressure", "method": {"name": "r²SCAN, from cells of slightly less and more volume with the shape and atoms relaxed, at 0 K", "program": "dft", "known_error": "In our tests of r²SCAN on three strongly magnetic metals, the net moment's fall with pressure was within 12% of the measured one in two of them, but three times too small in YFe₂, and in 29 crystals whose d ln m/d ln V was 1 or more, another meta-GGA found no magnetic order in half, and typically differed by a factor of two in the rest."}, "notes": ["r²SCAN can give V, Cr or Mn moments that are too large, or that the real metal lacks, and may then make it far too soft. In one test, on ten metals in which a third or more of the atoms were of those elements and had at least 1 μB, three bulk moduli were 24 to 43% below the measured ones, and the rest within 18%.", "The remaining notes are on the crystal's structure and ground state.", "r²SCAN can give a metal moments that are too large, or that the real one lacks, and can choose the wrong order.", "r²SCAN's large moments on Mn made several metals' volumes over 5% too large in our tests."], "caution": "The crystal's structure or ground state is in some doubt; see the notes after the results.", "values": {"log_moment_slope_with_log_volume": 1.24, "hydrostatic_bulk_modulus_GPa": 96.1}, "structure": {"cell": {"a": 5.139, "b": 4.05, "c": 6.955}, "sites": [["Mn", "2a", 0, 0, 0], ["Mn", "2e", 0.25, 0, 0.344], ["Cu", "2d", 0, 0.5, 0.5], ["Ge", "2e", 0.25, 0, 0.6924], ["Ge", "2f", 0.25, 0.5, 0.1205]], "relaxed_in": "r²SCAN", "starting_structure": "a guess, made by putting other elements into another crystal's structure, and relaxing or resizing it with learned potentials"}, "ground_state": {"method": "r²SCAN", "program": "dft", "energy_above_hull_meV_per_atom": 52, "magnetic_order": "antiferromagnetic", "kind_of_order_is_decided_in_this_method": false}, "notes_on_the_results": {"notes": ["With 2% less and more volume (steps of 0.02 in ln V), and the shape and atoms relaxed, in the same magnetic order, the pressure changes by +1.99 and −1.86 GPa, which is a bulk modulus of 96.1 GPa. Each 1% of volume changes a by 0.34%, b by 0.29% and c by 0.36%.", "The integral of the spin density's size, which is 1.39 μB per atom, changes by −2.63% when squeezed and by +2.35% when stretched, so d ln m/d ln V is 1.24.", "The remaining notes are on the crystal's structure and ground state.", "The magnetic order is undecided, since the lowest states are too close to rank with confidence.", "In its magnetic order, a distortion shifts atoms by up to 0.05 Å, which is averaged out in the structure that is given."]}, "run_times": {"this_property": ["r²SCAN relaxation in a fixed cell, 6 runs (40 atoms, 144 k-points, spin-polarised): from 2.7 min to 6.9 min (both of those: 4 steps) on 16 vCPUs, summing to 31 min."]}}